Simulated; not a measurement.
{"formula": "Sc4SnSbTe2", "space_group": "P2/m", "property": "optical response and colour of a metal", "method": {"name": "r²SCAN+rVV10", "program": "dft", "known_error": "In our tests on 21 metals, its reflectance near 633 nm missed the measured one by 4 percentage points in the median, but by 19 to 28 in copper, TiN and AuAl₂, and in an earlier test by 38 in VN."}, "notes": ["The spectrum is that of independent particles, without local fields or spin–orbit coupling. The free electrons' damping isn't calculated, but taken as 0.1 eV. The transitions between bands are smeared by 0.1 eV, and their lifetimes, which would smooth peaks and dips, are left out.", "A reflectance is a flat surface's at normal incidence, and the colour is that of its mirror reflection in daylight. They and ε are means over polarisations. The film is free-standing and has that mean ε, and the sunlight is AM1.5G. The sphere is far smaller than the wavelength, and a value for a range is a mean over photon energy.", "The lowest plasmon is taken as the first energy at which ε₁ rises through zero with an ε₂ under 2, or under 5 if that zero is sharp. The strongest peak of energy loss can lie far higher. Over 8 eV ε₁ often grazes zero, so the plasmon can be many eV wide, and another zero could have counted. Its energy hasn't been tested against measurement."], "values": {"unscreened_plasma_energy_of_free_electrons_eV": 3.39, "least_unscreened_plasma_energy_over_polarisations_eV": 3.32, "polarisation_of_plasmon_and_onset": "none, as they are those of the mean ε", "lowest_plasmon_eV": 15.92, "interband_onset_eV": null, "reflectance_percent": {"450 nm": 37, "550 nm": 39, "633 nm": 40, "650 nm": 41}, "permittivity_at_633_nm": {"ε1": 5.1, "ε2": 12}, "interband_ε2": {"0.5 eV": 5.3, "0.75 eV": 8.6, "1 eV": 11, "1.25 eV": 12, "1.5 eV": 14, "2 eV": 12, "3 eV": 10, "5 eV": 7.6}, "colour_CIELAB": {"L*": 69, "a*": 0, "b*": 2, "C*": 2}, "sunlight_absorbed_by_an_opaque_piece_percent": 58, "daylight_through_a_10_nm_film_percent": 37, "width_of_hyperbolic_range_eV": 0.0, "absorption_of_a_small_sphere_in_water_um2_per_um3": {"400 to 700 nm": 15, "700 to 1350 nm": 6.4}, "mean_interband_ε2_from_800_to_2500_nm": 10}, "structure": {"cell": {"a": 7.183, "b": 4.14, "c": 7.214, "beta": 109.28}, "sites": [["Sc", "2m", 0.2514, 0, 0.7631], ["Sc", "2n", 0.2433, 0.5, 0.2371], ["Sn", "1a", 0, 0, 0], ["Sb", "1e", 0.5, 0.5, 0], ["Te", "1f", 0, 0.5, 0.5], ["Te", "1g", 0.5, 0, 0.5]], "relaxed_in": "r²SCAN+rVV10", "starting_structure": "a calculated one from the Alexandria database"}, "ground_state": {"method": "r²SCAN+rVV10", "program": "dft", "energy_above_hull_meV_per_atom": 24, "magnetic_order": "none"}, "notes_on_the_results": {"notes": ["The free electrons' plasma energy is 3.39 eV (3.4 along b, 3.4 along a and 3.3 perpendicular to the ab plane). The mean ε₁ first rises through zero at 0.74 eV, but with an ε₂ of 11 that is too damped to count as a plasmon. The lowest zero that is sharp, or has little loss, is the plasmon at 15.92 eV.", "Up to 8 eV, the mean ε₂ of the transitions between bands has a local peak of 14 at 1.6 eV. It is already over 1 at 0.3 eV, the lowest energy that is looked at, so no onset is given. A clear window, in which it stays under 1 just above the plasmon, is looked for only where the plasmon lies under 5 eV.", "The absorption of a small sphere of it in water has no strong, clear peak between 0.5 and 5 eV, but rises to 60 μm² per μm³ by 5 eV. The sphere's plasmon needs ε₁ near −3.5 and a small ε₂.", "From 4.54 eV to 5.87 eV, ε₁ is negative for one polarisation and positive for another, and that is the widest of several such stretches. But to count as hyperbolic it has to be larger in size than ε₂ in both, and no such range is 0.05 eV wide. Within that stretch it comes nearest at 5.66 eV, where ε is −0.75 + 5.7i along b and 0.83 + 6.4i nearly perpendicular to the ab plane."]}, "run_times": {"this_property": ["r²SCAN+rVV10 single point with independent-particle optics (8 atoms, 288 k-points, 72-point k-mesh for the optics, 131 bands, k·p interpolation between the k-points): 30 s on 16 vCPUs (AMD EPYC)."]}}